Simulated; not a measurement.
{"formula": "TaO2", "space_group": "Pbca", "property": "Seebeck coefficient against doping and temperature", "of": {"carriers": "holes"}, "method": {"name": "Boltzmann equation at a constant relaxation time, on r²SCAN's bands with spin–orbit coupling", "program": "The DFT code and BoltzTraP2 26.3.1", "known_error": "In our tests on six undoped semimetals at 300 K, it had the wrong sign in four, and missed the measured coefficients by 9 to 177 μV/K. In later tests with the DFT code on ScAs and WSi₂, whose bands overlap by over 1 eV, it had the right signs, and missed their small coefficients by up to 7 μV/K. In our tests on 18 doped crystals with gaps under 1 eV in r²SCAN, it missed 76 measured coefficients by 24 μV/K in the median, and nine in ten by under 100. Our checks add no k-points between the lines that a note describes, so a value can occasionally be off by several times what they show, above all where many bands cross near an edge, as in a supercell."}, "notes": ["Each mass is that of one parabolic band with as many holes and the same conductivity or Seebeck coefficient. Those are of the holes alone, and count the undoped crystal's own among them.", "The values without an axis are for grains of all orientations side by side.", "While one sign of carrier conducts, the coefficient depends on how the relaxation time changes with energy, and not on its length. The second set of values has scattering in proportion to the density of states, which in doped crystals missed measurements by more, nearly always falling short, and sometimes had the wrong sign. Among undoped semimetals it had the measured sign in CoSi, NbP, NbAs, TaAs and ScAs, but on r²SCAN's bands not in Fe₂VAl.", "Doping only moves the Fermi level in the static crystal's bands, which is crude at 10²¹ per cm³. Phonon drag and polarons are left out, and whether the crystal can be so doped or so heated isn't calculated."], "caution": "Some of these results are doubtful; see the notes after them.", "values": {"net_doping_per_cm3": [1e+18, 1e+19, 1e+20, 1e+21], "seebeck_coefficient_microvolt_per_K": {"300 K": [-30, -22, 52, 142], "600 K": [-38, -36, -10, 135], "900 K": [-48, -47, -35, 79]}, "seebeck_coefficient_with_scattering_by_density_of_states_microvolt_per_K": {"300 K": [-72, -74, -88, -84], "600 K": [-78, -79, -87, -116], "900 K": [-79, -80, -84, -112]}, "seebeck_coefficient_by_axis_microvolt_per_K": {"a": {"300 K": [21, 30, 102, 161], "600 K": [30, 34, 71, 181], "900 K": [19, 21, 42, 157]}, "b": {"300 K": [-9, -1, 80, 142], "600 K": [-5, -2, 25, 142], "900 K": [-13, -12, 2, 100]}, "c": {"300 K": [-91, -88, -45, 100], "600 K": [-106, -106, -100, 44], "900 K": [-109, -109, -108, -38]}}, "conductivity_over_relaxation_time_1e18_per_ohm_m_s": {"300 K": [3.8, 3.7, 3.6, 11], "600 K": [8.7, 8.6, 8.2, 11], "900 K": [14, 14, 14, 14]}, "conductivity_over_relaxation_time_by_axis_1e18_per_ohm_m_s": {"a": {"300 K": [2.3, 2.3, 2.5, 8.9], "600 K": [4.7, 4.7, 4.8, 9.8], "900 K": [7.7, 7.7, 7.7, 11]}, "b": {"300 K": [5.4, 5.3, 5.4, 19], "600 K": [11, 11, 11, 18], "900 K": [17, 17, 17, 20]}, "c": {"300 K": [3.7, 3.6, 2.9, 4.3], "600 K": [10, 10, 8.7, 6.4], "900 K": [18, 18, 16, 11]}}, "undoped_seebeck_coefficient_microvolt_per_K": {"300 K": -30, "600 K": -38, "900 K": -48}, "undoped_seebeck_coefficient_with_scattering_by_density_of_states_microvolt_per_K": {"300 K": -72, "600 K": -78, "900 K": -79}, "undoped_seebeck_coefficient_by_axis_microvolt_per_K": {"a": {"300 K": 21, "600 K": 29, "900 K": 18}, "b": {"300 K": -10, "600 K": -5, "900 K": -13}, "c": {"300 K": -91, "600 K": -106, "900 K": -109}}, "undoped_conductivity_over_relaxation_time_1e18_per_ohm_m_s": {"300 K": 3.8, "600 K": 8.7, "900 K": 14}, "undoped_conductivity_over_relaxation_time_by_axis_1e18_per_ohm_m_s": {"a": {"300 K": 2.3, "600 K": 4.7, "900 K": 7.7}, "b": {"300 K": 5.4, "600 K": 11, "900 K": 17}, "c": {"300 K": 3.7, "600 K": 10, "900 K": 18}}, "undoped_carriers_of_each_sign_per_cm3": {"300 K": 5.3e+19, "600 K": 1.6e+20, "900 K": 2.9e+20}, "fermi_level_below_the_valence_band_top_eV": {"300 K": [-0.01, -0.01, 0.02, 0.08], "600 K": [-0.06, -0.06, -0.04, 0.04], "900 K": [-0.12, -0.12, -0.1, 0.0]}, "conductivity_mass_in_electron_masses": {"300 K": [2.0, 2.1, 2.2, 2.7], "600 K": [2.9, 2.9, 2.9, 3.1], "900 K": [3.5, 3.5, 3.5, 3.6]}, "seebeck_mass_in_electron_masses": {"300 K": [4.6, 4.6, 5.0, 6.4], "600 K": [5.5, 5.5, 5.5, 5.5], "900 K": [4.9, 4.9, 4.9, 4.8]}, "highest_power_factor_over_relaxation_time_1e10_W_per_m_K2_s": {"300 K": 21, "600 K": 21, "900 K": 8.7}, "doping_at_that_power_factor_per_cm3": {"300 K": 1e+21, "600 K": 1e+21, "900 K": 1e+21}, "seebeck_coefficient_at_that_power_factor_microvolt_per_K": {"300 K": 142, "600 K": 135, "900 K": 79}, "overlap_of_these_bands_eV": 0.06}, "structure": {"cell": {"a": 5.293, "b": 9.224, "c": 5.696}, "sites": [["Ta", "8c", 0.0934, 0.1207, 0.111], ["O", "8c", 0.0707, 0.7417, 0.1083], ["O", "8c", 0.2543, 0.5027, 0.3606]], "relaxed_in": "r²SCAN", "starting_structure": "a guess, made by putting other elements into another crystal's structure, and relaxing or resizing it with learned potentials"}, "ground_state": {"method": "r²SCAN", "program": "dft", "energy_above_hull_meV_per_atom": 50, "magnetic_order": "none"}, "notes_on_the_results": {"notes": ["The undoped crystal's own electrons and holes change the coefficient by 10 μV/K or more up to 10²¹ per cm³ at 300 K, up to 10²¹ at 600 K and up to 10²¹ at 900 K, and the second set's often at heavier doping and lower temperature too. Those values, of which some even have their sign reversed, hang on the overlap, and on giving electrons and holes the same relaxation time. r²SCAN can close a real gap.", "The bands have an overlap of 0.06 eV, against an overlap of 0.06 eV without spin–orbit coupling. A narrow gap or an overlap can change much with the method, and these results with it.", "Within 0.3 eV of their top, the valence bands have maxima at a point near k = (0, 0, 0.11) (2 valleys), at a point near k = (0.26, 0, 0) (2 valleys, 0.05 eV lower), at a point near k = (0.19, 0, 0.5) (2 valleys, 0.05 eV lower), at a point near k = (0.21, 0, 0.5) (2 valleys, 0.10 eV lower) and further off at other points. Here k is in the reciprocal axes of the conventional cell. Valleys with a barrier of under 15 meV between them count as one. Where two bands cross, the interpolation can make the crossing look like a valley.", "The sums count the calculated bands' states within 1.2 eV of the band edges, with BoltzTraP2's limit on the Fermi function's argument (fd._FD_XMAX) set to 60. For the second set, our script finds the mean squared velocity at each energy in bins of 0.005 meV, on up to eight randomly shifted k-meshes.", "BoltzTraP2 interpolated the bands from 666 k-points that symmetry leaves distinct, and misses further points near the edges by about 1 meV. The crystal's lattice planes lie up to 9.2 Å apart, so each k-point near a band edge was put on a line of 12 across the zone, at right angles to those planes. As a check, the sums were repeated with lines of half as many, and with a Fourier series that is smoother from one line to the next, and on a coarser mesh of the interpolated bands, each time with other random shifts. That changes the given tables of Seebeck coefficients and conductivities by 4% or less, with a coefficient's size taken as at least 86 μV/K and at most 500.", "If the real crystal has a gap, even HSE06 may leave it too narrow or closed, since the structure was relaxed without one, which can move the bonds that set it.", "The undoped values hang on the overlap, and the coefficient above all on the assumption that electrons and holes have the same relaxation time.", "The highest power factor is sought among the dopings of 10¹⁷ to 10²¹ per cm³ that give the coefficient the carriers' own sign, and leave the Fermi level within 0.5 eV of the overlap. At 300, 600 and 900 K it is still rising at one of those limits. At 900 K its coefficient is under 100 μV/K in size, so the carriers' own conduction of heat would leave a poor thermoelectric.", "The remaining notes are on the crystal's structure and ground state.", "Another structure of this formula, in space group I4_1/a, lies 11 meV per atom below the crystal.", "The ground state's bands, in r²SCAN, touch or overlap only slightly, and that functional can close a real gap."]}, "run_times": {"this_property": ["r²SCAN+SOC single point with band energies, 4 runs (24 atoms, 192 k-points): from 28 s (bands at 6 k-points) to 88 s (bands at 180 k-points) on 16 vCPUs (AMD EPYC), summing to 3.8 min.", "r²SCAN+SOC single point with band energies, 3 runs (24 atoms, 192 k-points, bands at 140 k-points): 2.3 to 4.7 min each on 16 vCPUs (Intel Xeon), summing to 9.6 min.", "BoltzTraP2, band interpolation and Boltzmann transport, 4 runs (24 atoms, 8 bands): from 22 s to 36 s (both of those: 666 irreducible k-points) on 4 vCPUs (AMD EPYC), summing to 2.0 min.", "BoltzTraP2, band interpolation and search for valleys (24 atoms, 8 bands, 252 irreducible k-points): 8 s on 4 vCPUs (AMD EPYC).", "Together these used 3.7 vCPU-hours."]}}